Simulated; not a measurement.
{"formula": "Co2Mn3Fe(PO4)6", "space_group": "P1", "property": "Bader charges", "method": {"name": "r²SCAN+U (U = 2.3 eV on Co, 1.7 eV on Mn and 2.5 eV on Fe), with Bader's analysis of the density", "program": "our DFT code", "known_error": "In our tests on over 100 crystals, our DFT code's and VASP's mean charges of an element differed by 0.01 e in the median, and by about 0.3 e at most, in perchlorates, where our DFT code's match a calculation with all the electrons."}, "notes": ["Sites are numbered by element in the order of the structure's list, and are given only where an element's atoms differ by 0.05 e or more.", "A Bader charge is not an oxidation state: in a salt it's usually smaller, and in an alloy it also counts how the atoms share the space.", "Our own script averages the atoms' charges, and gives any maximum of the density on a bond between two like atoms of a non-metal or metalloid to those atoms.", "The remaining notes are on the crystal's structure and ground state.", "In our tests on oxides, the gap in r²SCAN with a U missed measured ones by 0.5 eV on average, and was about as often too wide as too narrow.", "r²SCAN+U can choose the wrong magnetic order, or give one to a crystal that really has none.", "With a U, an order of the d orbitals can distort a crystal far more than it really does."], "caution": "The crystal's structure or ground state is in some doubt; see the notes after the results.", "values": {"mean_charges_e": {"Co": 1.52, "Mn": 2.09, "Fe": 2.07, "P": 3.9, "O": -1.45}, "charges_of_unlike_sites_e": {"Mn1": 1.99, "Mn2": 2.14, "Mn3": 2.15, "O1": -1.45, "O2": -1.41, "O3": -1.49, "O4": -1.47, "O5": -1.5, "O6": -1.51, "O7": -1.49, "O8": -1.48, "O9": -1.41, "O10": -1.49, "O11": -1.49, "O12": -1.41, "O13": -1.41, "O14": -1.5, "O15": -1.41, "O16": -1.42, "O17": -1.41, "O18": -1.41, "O19": -1.41, "O20": -1.41, "O21": -1.46, "O22": -1.41, "O23": -1.52, "O24": -1.42}, "mean_basin_volumes_Å3": {"Co": 10.7, "Mn": 6.9, "Fe": 7.4, "P": 2.8, "O": 14.7}}, "structure": {"cell": {"a": 8.294, "b": 8.377, "c": 8.427, "alpha": 119.57, "beta": 90.34, "gamma": 119.02}, "sites": [["Co", "1a", 0, 0, 0], ["Co", "1a", 0.4953, 0.9961, 0.4946], ["Mn", "1a", 0.1337, 0.7081, 0.8516], ["Mn", "1a", 0.6392, 0.7124, 0.3544], ["Mn", "1a", 0.8543, 0.2803, 0.1369], ["Fe", "1a", 0.3541, 0.2846, 0.6388], ["P", "1a", 0.0363, 0.7795, 0.5312], ["P", "1a", 0.2467, 0.4972, 0.0402], ["P", "1a", 0.4595, 0.2144, 0.2488], ["P", "1a", 0.5406, 0.7938, 0.7477], ["P", "1a", 0.7466, 0.4958, 0.9574], ["P", "1a", 0.9461, 0.1962, 0.4468], ["O", "1a", 0.0434, 0.8088, 0.7287], ["O", "1a", 0.0806, 0.318, 0.061], ["O", "1a", 0.1093, 0.1713, 0.4788], ["O", "1a", 0.1931, 0.6306, 0.0086], ["O", "1a", 0.2361, 0.9548, 0.5477], ["O", "1a", 0.2609, 0.053, 0.0924], ["O", "1a", 0.3028, 0.3683, 0.8803], ["O", "1a", 0.3775, 0.8186, 0.8031], ["O", "1a", 0.4092, 0.6722, 0.2404], ["O", "1a", 0.4506, 0.1733, 0.4087], ["O", "1a", 0.5104, 0.5791, 0.6942], ["O", "1a", 0.5108, 0.4475, 0.3291], ["O", "1a", 0.5612, 0.8282, 0.5805], ["O", "1a", 0.5868, 0.313, 0.7609], ["O", "1a", 0.6149, 0.1817, 0.1708], ["O", "1a", 0.6758, 0.6091, 0.1162], ["O", "1a", 0.7427, 0.9794, 0.911], ["O", "1a", 0.7439, 0.0059, 0.4201], ["O", "1a", 0.8206, 0.3809, 0.9986], ["O", "1a", 0.8801, 0.8158, 0.4941], ["O", "1a", 0.9104, 0.6848, 0.948], ["O", "1a", 0.9295, 0.1645, 0.2466], ["O", "1a", 0.969, 0.4044, 0.6036], ["O", "1a", 0.992, 0.5539, 0.3714]], "relaxed_in": "r²SCAN+U (U = 2.3 eV on Co, 1.7 eV on Mn and 2.5 eV on Fe)", "starting_structure": "a calculated one from the Alexandria database"}, "ground_state": {"method": "r²SCAN+U", "program": "our DFT code", "energy_above_hull_meV_per_atom": 26, "magnetic_order": "ferrimagnetic", "kind_of_order_is_decided_in_this_method": false}, "notes_on_the_results": {"notes": ["The remaining notes are on the crystal's structure and ground state.", "The crystal's relaxation began in space group R3 with 36 atoms in the primitive cell, and didn't keep that symmetry.", "The magnetic order is undecided, since the lowest states are too close to rank with confidence."]}, "run_times": {"this_property": ["Our DFT code, r²SCAN+U single point with Bader charges (36 atoms, 120 k-points, spin-polarised): 3.7 min on 16 vCPUs (AMD EPYC)."]}}